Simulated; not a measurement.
{"formula": "Rb4PoO4", "space_group": "P-1", "property": "spin–orbit splittings at the band edges", "method": {"name": "r²SCAN with spin–orbit coupling", "program": "dft", "known_error": "In our tests on 11 semiconductors with no atom heavier than tellurium, r²SCAN's split-off energies were typically 5% under the measured ones (in Carrier and Wei, arXiv:cond-mat/0403409), while its gaps are usually too narrow, and its spin splittings have had only one test against measurement (Sakano et al., arXiv:1205.3005)."}, "notes": ["The bands, and so the gap, were made self-consistent with spin–orbit coupling, with no atom moved.", "The crystal has an inversion, which with time reversal keeps every level twofold, so no band's spins are split.", "Coordinates of k are in the reciprocal axes of the conventional cell.", "The remaining notes are on the crystal's structure and ground state.", "Nearly all the compounds of Po from which the hull is built are copies of like elements' compounds, so a missing competing phase is likelier than usual.", "With spin–orbit coupling a gap in r²SCAN is usually too narrow, so it needn't be nearer the real one than the gap without."], "caution": "The crystal's structure or ground state is in some doubt; see the notes after the results.", "structure": {"cell": {"a": 6.955, "b": 7.03, "c": 10.243, "alpha": 74.67, "beta": 70.93, "gamma": 64.51}, "sites": [["Rb", "2i", -0.0013, 0.2248, 0.0526], ["Rb", "2i", 0.07, 0.263, 0.667], ["Rb", "2i", 0.2605, 0.7321, 0.5387], ["Rb", "2i", 0.4616, 0.7011, 0.1226], ["Po", "2i", 0.3621, 0.1841, 0.2742], ["O", "2i", 0.1456, 0.028, 0.2961], ["O", "2i", 0.2175, 0.4249, 0.136], ["O", "2i", 0.3285, 0.4128, 0.3947], ["O", "2i", 0.3401, 0.9438, 0.8711]], "relaxed_in": "r²SCAN", "starting_structure": "a guess, made by putting other elements into another crystal's structure, with its cell estimated from like compounds, by learned potentials and a fit to DFT's volumes"}, "values": {"r²SCAN_gap_without_the_coupling_eV": 2.63, "r²SCAN_gap_with_the_coupling_eV": 2.51, "valence_top_at": "near k = (0.31, 0.38, 0.08)", "conduction_bottom_at": "near k = (0.32, 0.15, −0.08)", "valence_spin_splitting_meV": 0, "valence_spin_splitting_coefficient_α_eV_Å": 0, "conduction_spin_splitting_meV": 0, "conduction_spin_splitting_coefficient_α_eV_Å": 0}, "ground_state": {"method": "r²SCAN", "program": "dft", "energy_above_hull_meV_per_atom": 0, "magnetic_order": "none"}, "notes_on_the_results": {"notes": ["Without the coupling, neither edge is a threefold level that lies clear of the other bands, so no split-off energy is given.", "The remaining notes are on the crystal's structure and ground state.", "Spin–orbit coupling narrows the gap in r²SCAN little, if at all. In our tests on such compounds of Pb, Bi or Po, that gap was typically 20 to 30% narrower than HSE06's, which may itself be too wide."]}, "run_times": {"this_property": ["r²SCAN+SOC single point with band energies (18 atoms, 24 k-points, with a search for the band edges over many further k-points): 11 min on 16 vCPUs (AMD EPYC)."]}}